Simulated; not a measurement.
{"formula": "Ag6AuIn", "space_group": "P4/mmm", "property": "relaxed structure and formation energy", "method": {"name": "r²SCAN", "program": "dft", "known_error": "On alloys and other crystals with few anions or none in our tests, it missed measured formation enthalpies by 0.05 eV per atom and volumes by 1.5% on average. Its competing phases and elements may have used any of our builds. Put on one zero, their energies agreed within 0.13 meV per atom in nine of ten, but about one magnetic run in fifty ended in another state."}, "notes": ["A learned potential took the relaxation's first steps, and DFT finished it. No distortion of lower symmetry was looked for, except any that an order of spins or orbitals brings, so the crystal may be unstable against one.", "The values with spin–orbit coupling rest on a further run, with no atom moved. All the others leave it out.", "The hull is built from a list of measured and predicted phases of these elements, in the same method. Most of those were relaxed by a learned potential and then loosely by DFT, which in a few left the potential's cell as it was.", "In our tests the cohesive energies of 22 transition metals missed by 0.4 eV per atom on average, and a compound carries its elements' errors in proportion.", "The states at the Fermi level are averaged over about 0.1 eV.", "A label such as Ag1 counts that element's sites, in the structure's order.", "The formation energy is relative to fcc Ag, fcc Au and tetragonal In."], "structure": {"cell": {"a": 4.153, "c": 8.273}, "sites": [["Ag", "1a", 0, 0, 0], ["Ag", "1b", 0, 0, 0.5], ["Ag", "4i", 0, 0.5, 0.2456], ["Au", "1c", 0.5, 0.5, 0], ["In", "1d", 0.5, 0.5, 0.5]], "relaxed_in": "r²SCAN", "before_relaxation": {"source": "a calculated one from the Alexandria database", "space_group": "P4/mmm", "cell": {"a": 4.281, "c": 8.053}, "sites": [["Ag", "1a", 0, 0, 0], ["Ag", "1b", 0, 0, 0.5], ["Ag", "4i", 0, 0.5, 0.2458], ["Au", "1c", 0.5, 0.5, 0], ["In", "1d", 0.5, 0.5, 0.5]]}}, "values": {"formation_energy_eV_per_atom": -0.051, "energy_above_hull_meV_per_atom": 24, "cohesive_energy_eV_per_atom": 2.93, "band_gap_eV": 0.0, "states_at_fermi_level_per_eV_per_atom": 0.26, "unenhanced_sommerfeld_coefficient_mJ_per_K2_per_mol_of_atoms": 0.62, "density_g_per_cm3": 11.16, "volume_Å3_per_atom": 17.84, "magnetic_order": "none", "formation_energy_with_spin_orbit_eV_per_atom": -0.051, "band_gap_with_spin_orbit_eV": 0.0, "states_at_fermi_level_with_spin_orbit_per_eV_per_atom": 0.27, "dimensions_of_bonding": 3, "is_polar": false, "nearest_neighbours_Å": {"Ag–Ag": 2.9, "Ag–Au": 2.9, "Ag–In": 2.94}, "neighbours": {"Ag1": "8 Ag at 2.90 Å and 4 Au at 2.94 Å [cuboctahedron]", "Ag2": "4 In at 2.94 Å and 8 Ag at 2.96 Å [cuboctahedron]", "Ag3": "8 Ag (2 at 2.90, 4 at 2.94 and 2 at 2.96 Å), 2 Au at 2.90 Å and 2 In at 2.96 Å [cuboctahedron]", "Au": "12 Ag (8 at 2.90 and 4 at 2.94 Å) [cuboctahedron]", "In": "12 Ag (4 at 2.94 and 8 at 2.96 Å) [cuboctahedron]"}, "lowest_mixture_of_other_formulas": [{"formula": "Ag8Au", "space_group": "I4/mmm", "share_of_atoms": 0.562, "formation_energy_eV_per_atom": -0.03, "structure_is_from": "Alexandria"}, {"formula": "Ag", "share_of_atoms": 0.25}, {"formula": "AuIn2", "space_group": "Fm-3m", "share_of_atoms": 0.188, "formation_energy_eV_per_atom": -0.312, "structure_is_from": "the Materials Project"}], "energy_above_that_mixture_meV_per_atom": 24}, "notes_on_the_results": {"notes": ["Another structure of this formula, one from Alexandria in space group P-6m2, lies 3 meV per atom below the crystal, which counts as a tie, and has nearly the same volume.", "No lower state came from starting with parallel spins."]}, "run_times": {"relaxation_and_ground_state": ["The learned potential PET-MAD, first guess at the structure, which DFT may not use (8 atoms): 12 s on 4 vCPUs (AMD EPYC).", "r²SCAN single point, 5 runs (8 atoms): from 6 s (216 k-points, light settings) to 11 s (576 k-points) on 4 vCPUs (AMD EPYC), summing to 44 s.", "r²SCAN relaxation (8 atoms, 294 k-points, 5 steps): 15 s on 4 vCPUs (AMD EPYC).", "r²SCAN relaxation (8 atoms, 576 k-points, 5 steps): 12 s on 16 vCPUs (AMD EPYC).", "r²SCAN single point with band energies (8 atoms, 294 k-points, bands at 160 k-points): 15 s on 4 vCPUs (AMD EPYC).", "r²SCAN single point with density of states (8 atoms, 128 k-points, 1,024-point k-mesh for the density of states): 14 s on 4 vCPUs (AMD EPYC).", "r²SCAN+SOC single point with density of states (8 atoms, 128 k-points, 1,024-point k-mesh for the density of states): 17 s on 16 vCPUs (AMD EPYC).", "Together these used 14 vCPU-minutes."]}}